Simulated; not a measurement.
{"step": "N(CH3)2* → CH3NCH2* + H*", "face": "C54-TiSi₂(131)", "about": "Part of a network of reactions for the thermal atomic layer deposition of TiSi2 on itself. The slab was cut from the crystal at rev-vdW-DF2's lattice (a = 4.805, b = 8.267, c = 8.541 Å), and is 7.5 Å thick, with its lowest 50% of atoms held and Si and Ti outermost. In rev-vdW-DF2 its surface energy is 10% above that of the lowest face that was tried, (111), at chemical potentials midway between those of the film's equilibria with its two neighbouring solids. In rev-vdW-DF2's tests of this slab with Cl, CO and an adatom, a finer k-mesh than the energies' moved an energy of adsorption by up to 0.01 eV (0.8%), a wider cell (where the site was the same) by 0.008 eV (0.5%), and more held layers by 0.01 eV (0.7%), where the percentages are of those energies' mean size. By rev-vdW-DF2's static energies this ending would take up more Si even at the film's Si-poor limit, so a lone fragment here binds to a face that would probably be partly covered. The film is taken to be this form of the crystal, though it may grow in another, or be amorphous.", "method": "Plane-wave PAW DFT in our DFT code. rev-vdW-DF2 made the structures and vibrations, from starts that learned potentials proposed, and r²SCAN+rVV10, optB88-vdW and RPBE are single points on those structures. optB88-vdW is close kin to rev-vdW-DF2, so their agreement shows little, and RPBE has no dispersion, so it binds large fragments too weakly. A star marks what is adsorbed. Each fragment is alone in its cell on a clean face, where a film that grows is crowded and rough. Energies are electronic, with no zero-point energy unless they say so. The slab is Ti24Si48, with its lowest 36 atoms held, in a cell of 1.11 nm² by 25 Å, with a dipole correction. Its k-mesh is 2×2 shifted for structures and 3×3 shifted for energies, which are extrapolated from a Gaussian smearing of 0.2 eV. Each energy had a search for lower electronic states. rev-vdW-DF2's also tested for a magnet, and the other methods have spin only where it found one. Wavenumbers are with the slab held still, so by the reduced mass the stretch of a bond to one of its atoms is too low, by up to about half where that atom is much the lighter. Reactants and products are each at their lowest found, and apart, from runs that aren't among those timed here. Atoms count as bonded within 1.22 times the sum of their covalent radii plus 0.1 Å, and hollows of different stacking aren't told apart.", "search": "The learned potential PET-MAD began 18 scans and 40 guesses with the bonds half made, and refined the lowest, which it also tried at 24 other places. Another learned potential climbed from 32 copies of the lowest tops. DFT tried 4 of the lowest paths, and a lower one may exist. Moves between sites and conformers are taken to be faster than the step. One calculator jumped between all these structures, which is the likely cause of any warning on its trajectory's energy.", "known_errors": ["Against 15 barriers of small molecules on Ru, Rh, Ir and NiAl, derived from measurements (three are those of functionals that match molecular beams, one of them RPBE), the mean absolute error was 0.41 eV (46% of the mean size) in rev-vdW-DF2, 0.50 (55%) in r²SCAN+rVV10, 0.35 (39%) in optB88-vdW and 0.16 (18%) in RPBE. On average rev-vdW-DF2 put the 7 from the gas 0.56 eV (77%) too low, the 5 splittings on the surface 0.29 eV (31%) too low and the 3 recombinations 0.28 eV (22%) too high. In rev-vdW-DF2, 29 differences between them of over 0.2 eV (0.87 on average) were 58% off, and 86% had the right sign. So rev-vdW-DF2 missed our pass mark (0.2 eV and 25%, with differences under 50% off and 85% right in sign). RPBE met it. Trends between faces are barely tested. No measured case had a halogen, a precursor or a large ligand, or was on Mo or a silicide.", "A random 162 steps were searched again on PET-MAD alone, about three times as hard and from another seed. In rev-vdW-DF2 its top was over 0.1 eV lower (about 14% of a typical barrier) in 24, and that much higher in 11. Only 10 of the lower ones were converged saddles that lead to the products, and those were at most 0.5 eV lower.", "As a test of the program alone, VASP made r²SCAN+rVV10 single points on the same structures for 1099 steps of smaller fragments without spin. Its barriers differed from our DFT code's by a mean 0.004 eV (0.6% of their mean size), and by at most 0.03."], "outcome": "The top is a saddle that was converged on DFT's forces, with a negative curvature along its mode. DFT relaxations from its two sides gave the structures before and after it. Those could stop at 0.05 eV/Å, so either may be a shelf and no true minimum.", "top_above_the_reactants_eV": {"rev-vdW-DF2": 1.08, "r²SCAN+rVV10": 1.05, "optB88-vdW": 1.2, "RPBE": 1.47, "range": "0.42 eV, 35% of their mean size (0.15 eV without RPBE)"}, "reaction_energy_eV": {"rev-vdW-DF2": -0.03, "r²SCAN+rVV10": -0.08, "optB88-vdW": 0.04, "RPBE": 0.3, "range": "0.38 eV, 338% of their mean size (0.12 eV without RPBE)", "signs": "differ"}, "rates": {"about": "By transition-state theory, at kT/h over the highest in free energy of the top and the two sides, with no tunnelling, diffusion or count of equivalent paths. Where two fragments meet, a constant is per site, and is to be multiplied by both coverages. The adsorbate's atoms vibrate harmonically on a rigid slab, with imaginary modes and those under 50 cm⁻¹ raised to that, which understates the entropy of what is loosely bound.", "°C": [200, 300, 400], "forward": {"rev-vdW-DF2_zero_point_change_to_the_top_eV": -0.16, "rev-vdW-DF2_prefactor_over_the_top_at_300_°C_per_s": "1.7e+11", "log10_rate_constant_per_s": {"rev-vdW-DF2": [1.3, 3.1, 4.3], "r²SCAN+rVV10": [1.7, 3.4, 4.6], "optB88-vdW": [0.1, 2.1, 3.4], "RPBE": [-2.8, -0.4, 1.4], "range": [4.5, 3.8, 3.2], "range_without_RPBE": [1.6, 1.3, 1.2]}}, "backward": {"rev-vdW-DF2_zero_point_change_to_the_top_eV": -0.06, "rev-vdW-DF2_prefactor_over_the_top_at_300_°C_per_s": "1.6e+13", "log10_rate_constant_per_s": {"rev-vdW-DF2": [1.9, 4.0, 5.4], "r²SCAN+rVV10": [1.8, 3.8, 5.3], "optB88-vdW": [1.4, 3.5, 5.0], "RPBE": [1.2, 3.4, 4.9], "range": [0.7, 0.6, 0.5], "range_without_RPBE": [0.5, 0.5, 0.4]}}}, "in_rev-vdW-DF2": {"apart": {"N(CH3)2*": "N to 1 Ti", "CH3NCH2*": "C to 1 Si; N to 1 Si and 1 Ti", "H*": "H to 2 Ti"}, "along_the_path": {"before": {"eV_against_the_top_on_the_structures_mesh": -0.67, "parting_C1–H2_Å": 1.12, "bonded": "C to 1 Ti; H to 1 Ti; N to 1 Si and 1 Ti"}, "top": {"eV_against_the_top_on_the_structures_mesh": 0.0, "parting_C1–H2_Å": 1.64, "bonded": "C to 1 Ti; H to 1 Si and 1 Ti; N to 1 Si and 1 Ti"}, "after": {"eV_against_the_top_on_the_structures_mesh": -0.56, "parting_C1–H2_Å": 2.48, "bonded": "C to 2 Ti; H to 1 Si and 1 Ti; H to 1 Ti; N to 1 Si and 1 Ti"}}, "at_the_top": {"bonds_to_the_slab_Å": {"C1–Ti(s)": [2.25], "H2–Si(s)": [1.75], "H2–Ti(s)": [1.8], "N5–Si(s)": [1.85], "N5–Ti(s)": [2.26]}, "own_bonds_Å": {"C1–H3": 1.12, "C1–H4": 1.1, "C1–N5": 1.47, "N5–C6": 1.48, "C6–H7": 1.1, "C6–H8": 1.1, "C6–H9": 1.1}, "bader_charge_e": -1.35, "bader_charges_e": {"C1": 0.01, "H2": -0.31, "H3": -0.0, "H4": 0.02, "N5": -1.4, "C6": 0.3, "H7": 0.0, "H8": 0.01, "H9": 0.01}, "work_function_eV": {"clean": 4.38, "with_it": 3.99}, "d_band_centre_of_the_bonded_atoms_when_clean_eV": 1.09, "largest_move_of_a_slab_atom_Å": 0.13, "wavenumbers_cm-1": "818i 134 156 210 236 261 336 378 456 578 808 892 1028 1061 1093 1129 1178 1375 1395 1417 1430 1533 2752 2903 2956 2974 3001", "structure_Å": "C1 0.00 0.00 1.76; H2 -1.32 -0.26 0.81; H3 0.35 0.97 2.19; H4 -0.56 -0.53 2.54; N5 1.10 -0.84 1.27; C6 1.80 -1.54 2.37; H7 2.20 -0.81 3.10; H8 1.09 -2.22 2.88; H9 2.63 -2.14 1.97; Ti(s) -0.63 1.15 -0.06; Si(s) -2.14 -0.86 -0.61; Ti(s) 0.40 -1.91 -0.59; Si(s) 1.97 0.05 -0.09"}}, "run_times": ["a search for a fragment's poses with the learned potential PET-MAD (81 atoms): 579 s on 16 vCPUs (AMD EPYC).", "a search for a step's saddles with the learned potential PET-MAD (81 atoms): 1,378 s on 16 vCPUs (AMD EPYC).", "rev-vdW-DF2 search for a saddle and its ends in our DFT code, with the learned potential PET-MAD choosing the steps, 2 runs (81 atoms): 335 to 1,520 s each on 16 vCPUs (AMD EPYC).", "rev-vdW-DF2 relaxation of a slab in our DFT code (72 atoms): 31 s on 16 vCPUs (AMD EPYC).", "rev-vdW-DF2 single point on a slab in our DFT code, with a search for lower electronic states, 3 runs (72 to 81 atoms): 14 to 344 s each on 16 vCPUs (AMD EPYC).", "r²SCAN+rVV10 single point on a slab in our DFT code, with a search for lower electronic states, 2 runs (72 to 81 atoms): 104 to 123 s each on 16 vCPUs (AMD EPYC).", "optB88-vdW single point on a slab in our DFT code, with a search for lower electronic states, 2 runs (72 to 81 atoms): 31 to 32 s each on 16 vCPUs (AMD EPYC).", "RPBE single point on a slab in our DFT code, with a search for lower electronic states, 2 runs (72 to 81 atoms): 40 to 55 s each on 16 vCPUs (AMD EPYC, Intel Xeon).", "searches for saddles and their ends with a learned potential, and not DFT (81 atoms): 21 s on one shared H100.", "rev-vdW-DF2 force constants of an adsorbate by finite differences in our DFT code, 2 runs (81 atoms): 550 to 1,135 s each on 16 vCPUs (Intel Xeon)."]}